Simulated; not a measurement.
{"series": "Wet etching by H₂SO₅, as an oxidant, with 3 further water molecules: Ge–SiH₃, with H or OH on the centre", "what_changes": "the number of OH groups on the centre", "about": "These values are gathered from the members' own records, and the series may have further members that aren't given here. A pair of members is compared in the methods that have both. The methods disagree on it if two put it in opposite orders, each by more than any stated margin, and it's otherwise too close to tell if one is within that margin. Signs are counted likewise. A percentage is null where the mean size is within the margin. Agreement between methods doesn't show that they're right.", "quantities": [{"quantity": "the free-energy barrier at 25 °C, in kJ/mol, as the largest rise from the separate reactants, their complex or an intermediate", "methods_and_checks": ["Each cluster is a free molecule, whose name gives the bond that breaks after a dash, or as atoms 1 and 2 of its SMILES, and one step's rate isn't a film's etch rate. The functionals' values are def2-TZVPD single points by PySCF 2.15.1, in SMD water unless another continuum is named, on B3LYP-D4's structures, which a learned potential proposed, and with B3LYP-D4's vibrations. Any CCSD(T) is Psi4 1.11's DLPNO, with MP2's correction to the basis limit and ωB97M-V's solvation. The separate reactants are the cluster alone, and the etchant with its waters, each at 1 mol/L but for water, which is pure. Every method's barrier is along the path whose top is the lowest found by ωB97M-V, though it may start from a minimum beside that path, and every method's highest free energy is on that same path, which needn't be the lowest by the other methods. These calculations missed their check against measurements. ωB97M-V's barriers are 13 kJ/mol (17%) off on average for molecules in water, and order 49 of 53 clearly different pairs rightly, but its differences are about as far off as the measured ones are large. Against films' etch rates it's 27 kJ/mol (30%) off for Si, Ge and their compounds, and 44 (54%) too low for metals' oxides. It orders only 24 of 35 clear pairs of films rightly, and wrongly makes nitride faster than silica in dilute HF, and Ge slower than Si in H₂O₂.", "In our oxidations by peroxides, ωB97M-V is on average 14 kJ/mol (about 12% of the barrier) above CCSD(T) at 100 highest saddles whose O–O is over 1.7 Å, by up to 49, but on average level with it at 292 shorter ones. So a barrier with a long O–O is probably too high, and its choice between two mechanisms with unlike O–O lengths is unreliable.", "The products' complex is the lowest oxidised form that was found, which may lie further steps beyond the last saddle.", "The etchant's parts start together, and the cost of bringing them together from a dilute bath is left out."], "members": [{"member": "GeH₃–SiH₃", "note": "Oxidation in one step. Its zero leaves out the coming together of HSO₅⁻ and H₃O⁺ from a dilute bath, whose free energy is +20 kJ/mol by ωB97M-V at 1 mol/L, from three waters round each. Its record lists a doubt.", "ωB97M-V": 131.5, "PBE0-D3(BJ)": 114.9, "r²SCAN-D4": 87.9, "LC-ωPBE-D3(BJ)": 145.5, "ωB97M-V in C-PCM": 151.4}, {"member": "GeH₂(OH)–SiH₃", "note": "Oxidation in several steps. Its zero leaves out the coming together of HSO₅⁻ and H₃O⁺ from a dilute bath, whose free energy is +20 kJ/mol by ωB97M-V at 1 mol/L, from three waters round each.", "ωB97M-V": 82.9, "PBE0-D3(BJ)": 77.0, "r²SCAN-D4": 66.8, "LC-ωPBE-D3(BJ)": 99.3, "ωB97M-V in C-PCM": 82.5}, {"member": "GeH(OH)₂–SiH₃", "note": "Oxidation in several steps. Its zero leaves out the coming together of HSO₅⁻ and H₃O⁺ from a dilute bath, whose free energy is +20 kJ/mol by ωB97M-V at 1 mol/L, from three waters round each.", "ωB97M-V": 77.5, "PBE0-D3(BJ)": 77.5, "r²SCAN-D4": 69.8, "LC-ωPBE-D3(BJ)": 86.8, "ωB97M-V in C-PCM": 79.0}, {"member": "Ge(OH)₃–SiH₃", "note": "Oxidation in several steps. Its zero leaves out the coming together of HSO₅⁻ and H₃O⁺ from a dilute bath, whose free energy is +20 kJ/mol by ωB97M-V at 1 mol/L, from three waters round each.", "ωB97M-V": 70.1, "PBE0-D3(BJ)": 66.1, "r²SCAN-D4": 59.6, "LC-ωPBE-D3(BJ)": 81.1, "ωB97M-V in C-PCM": 74.4}], "agreement": {"margin": 4.0, "all methods": {"on_each_member's_sign": {"agree": 4, "disagree": 0}, "on_each_pair's_order": {"agree": 5, "disagree": 0, "too_close_to_tell": 1}}, "PBE0-D3(BJ) against ωB97M-V": {"on_each_member's_sign": {"agree": 4, "disagree": 0}, "on_each_pair's_order": {"agree": 5, "disagree": 0, "too_close_to_tell": 1}, "mean_difference": -6.62, "mean_absolute_difference_as_percent_of_the_mean_size": 7.3, "mean_absolute_difference_in_changes_between_members_as_percent_of_their_mean_size": 27.3}, "r²SCAN-D4 against ωB97M-V": {"on_each_member's_sign": {"agree": 4, "disagree": 0}, "on_each_pair's_order": {"agree": 5, "disagree": 0, "too_close_to_tell": 1}, "mean_difference": -19.5, "mean_absolute_difference_as_percent_of_the_mean_size": 21.5, "mean_absolute_difference_in_changes_between_members_as_percent_of_their_mean_size": 59.8}, "LC-ωPBE-D3(BJ) against ωB97M-V": {"on_each_member's_sign": {"agree": 4, "disagree": 0}, "on_each_pair's_order": {"agree": 6, "disagree": 0}, "mean_difference": 12.7, "mean_absolute_difference_as_percent_of_the_mean_size": 14.0, "mean_absolute_difference_in_changes_between_members_as_percent_of_their_mean_size": 12.8}, "ωB97M-V in C-PCM against ωB97M-V": {"on_each_member's_sign": {"agree": 4, "disagree": 0}, "on_each_pair's_order": {"agree": 5, "disagree": 0, "too_close_to_tell": 1}, "mean_difference": 6.33, "mean_absolute_difference_as_percent_of_the_mean_size": 7.2, "mean_absolute_difference_in_changes_between_members_as_percent_of_their_mean_size": 33.6}}}, {"quantity": "the path's highest free energy above the separate reactants at 25 °C, in kJ/mol", "methods_and_checks": ["Each cluster is a free molecule, whose name gives the bond that breaks after a dash, or as atoms 1 and 2 of its SMILES, and one step's rate isn't a film's etch rate. The functionals' values are def2-TZVPD single points by PySCF 2.15.1, in SMD water unless another continuum is named, on B3LYP-D4's structures, which a learned potential proposed, and with B3LYP-D4's vibrations. Any CCSD(T) is Psi4 1.11's DLPNO, with MP2's correction to the basis limit and ωB97M-V's solvation. The separate reactants are the cluster alone, and the etchant with its waters, each at 1 mol/L but for water, which is pure. Every method's barrier is along the path whose top is the lowest found by ωB97M-V, though it may start from a minimum beside that path, and every method's highest free energy is on that same path, which needn't be the lowest by the other methods. These calculations missed their check against measurements. ωB97M-V's barriers are 13 kJ/mol (17%) off on average for molecules in water, and order 49 of 53 clearly different pairs rightly, but its differences are about as far off as the measured ones are large. Against films' etch rates it's 27 kJ/mol (30%) off for Si, Ge and their compounds, and 44 (54%) too low for metals' oxides. It orders only 24 of 35 clear pairs of films rightly, and wrongly makes nitride faster than silica in dilute HF, and Ge slower than Si in H₂O₂.", "In our oxidations by peroxides, ωB97M-V is on average 14 kJ/mol (about 12% of the barrier) above CCSD(T) at 100 highest saddles whose O–O is over 1.7 Å, by up to 49, but on average level with it at 292 shorter ones. So a barrier with a long O–O is probably too high, and its choice between two mechanisms with unlike O–O lengths is unreliable.", "The products' complex is the lowest oxidised form that was found, which may lie further steps beyond the last saddle.", "The etchant's parts start together, and the cost of bringing them together from a dilute bath is left out."], "members": [{"member": "GeH₃–SiH₃", "ωB97M-V": 131.5, "PBE0-D3(BJ)": 114.9, "r²SCAN-D4": 87.9, "LC-ωPBE-D3(BJ)": 145.5, "ωB97M-V in C-PCM": 151.4}, {"member": "GeH₂(OH)–SiH₃", "ωB97M-V": 82.9, "PBE0-D3(BJ)": 77.0, "r²SCAN-D4": 66.8, "LC-ωPBE-D3(BJ)": 99.3, "ωB97M-V in C-PCM": 82.5}, {"member": "GeH(OH)₂–SiH₃", "ωB97M-V": 77.5, "PBE0-D3(BJ)": 73.5, "r²SCAN-D4": 66.2, "LC-ωPBE-D3(BJ)": 86.8, "ωB97M-V in C-PCM": 79.0}, {"member": "Ge(OH)₃–SiH₃", "ωB97M-V": 70.1, "PBE0-D3(BJ)": 66.1, "r²SCAN-D4": 59.6, "LC-ωPBE-D3(BJ)": 81.1, "ωB97M-V in C-PCM": 74.4}], "agreement": {"margin": 4.0, "all methods": {"on_each_member's_sign": {"agree": 4, "disagree": 0}, "on_each_pair's_order": {"agree": 5, "disagree": 0, "too_close_to_tell": 1}}, "PBE0-D3(BJ) against ωB97M-V": {"on_each_member's_sign": {"agree": 4, "disagree": 0}, "on_each_pair's_order": {"agree": 5, "disagree": 0, "too_close_to_tell": 1}, "mean_difference": -7.62, "mean_absolute_difference_as_percent_of_the_mean_size": 8.4, "mean_absolute_difference_in_changes_between_members_as_percent_of_their_mean_size": 20.9}, "r²SCAN-D4 against ωB97M-V": {"on_each_member's_sign": {"agree": 4, "disagree": 0}, "on_each_pair's_order": {"agree": 5, "disagree": 0, "too_close_to_tell": 1}, "mean_difference": -20.4, "mean_absolute_difference_as_percent_of_the_mean_size": 22.5, "mean_absolute_difference_in_changes_between_members_as_percent_of_their_mean_size": 54.9}, "LC-ωPBE-D3(BJ) against ωB97M-V": {"on_each_member's_sign": {"agree": 4, "disagree": 0}, "on_each_pair's_order": {"agree": 6, "disagree": 0}, "mean_difference": 12.7, "mean_absolute_difference_as_percent_of_the_mean_size": 14.0, "mean_absolute_difference_in_changes_between_members_as_percent_of_their_mean_size": 12.8}, "ωB97M-V in C-PCM against ωB97M-V": {"on_each_member's_sign": {"agree": 4, "disagree": 0}, "on_each_pair's_order": {"agree": 5, "disagree": 0, "too_close_to_tell": 1}, "mean_difference": 6.33, "mean_absolute_difference_as_percent_of_the_mean_size": 7.2, "mean_absolute_difference_in_changes_between_members_as_percent_of_their_mean_size": 33.6}}}, {"quantity": "the free energy of the whole reaction with the neutral reagent, between separate molecules with no explicit water at 25 °C, in kJ/mol", "methods_and_checks": ["Each cluster is a free molecule, whose name gives the bond that breaks after a dash, or as atoms 1 and 2 of its SMILES, and one step's rate isn't a film's etch rate. The functionals' values are def2-TZVPD single points by PySCF 2.15.1, in SMD water unless another continuum is named, on B3LYP-D4's structures, which a learned potential proposed, and with B3LYP-D4's vibrations. Any CCSD(T) is Psi4 1.11's DLPNO, with MP2's correction to the basis limit and ωB97M-V's solvation. The separate reactants are the cluster alone, and the etchant with its waters, each at 1 mol/L but for water, which is pure.", "Against eight measured equilibria, ωB97M-V's net reactions are 28 kJ/mol (109%) too favourable for the four in which HF replaces a borate's OH, and 6 (47%) off on average for the rest."], "members": [{"member": "GeH₃–SiH₃", "ωB97M-V": -449.5, "PBE0-D3(BJ)": -427.8, "r²SCAN-D4": -431.1, "LC-ωPBE-D3(BJ)": -446.1, "CCSD(T)": -453.9, "ωB97M-V in C-PCM": -445.6}, {"member": "GeH₂(OH)–SiH₃", "ωB97M-V": -473.0, "PBE0-D3(BJ)": -452.0, "r²SCAN-D4": -456.9, "LC-ωPBE-D3(BJ)": -470.2, "CCSD(T)": -478.9, "ωB97M-V in C-PCM": -470.3}, {"member": "GeH(OH)₂–SiH₃", "ωB97M-V": -476.8, "PBE0-D3(BJ)": -456.7, "r²SCAN-D4": -462.4, "LC-ωPBE-D3(BJ)": -474.7, "CCSD(T)": -483.8, "ωB97M-V in C-PCM": -475.2}, {"member": "Ge(OH)₃–SiH₃", "ωB97M-V": -467.0, "PBE0-D3(BJ)": -447.0, "r²SCAN-D4": -451.5, "LC-ωPBE-D3(BJ)": -467.0, "CCSD(T)": -474.2, "ωB97M-V in C-PCM": -469.0}], "agreement": {"margin": 4.0, "all methods": {"on_each_member's_sign": {"agree": 4, "disagree": 0}, "on_each_pair's_order": {"agree": 4, "disagree": 0, "too_close_to_tell": 2}}, "PBE0-D3(BJ) against ωB97M-V": {"on_each_member's_sign": {"agree": 4, "disagree": 0}, "on_each_pair's_order": {"agree": 5, "disagree": 0, "too_close_to_tell": 1}, "mean_difference": 20.7, "mean_absolute_difference_as_percent_of_the_mean_size": 4.4, "mean_absolute_difference_in_changes_between_members_as_percent_of_their_mean_size": 6.8}, "r²SCAN-D4 against ωB97M-V": {"on_each_member's_sign": {"agree": 4, "disagree": 0}, "on_each_pair's_order": {"agree": 5, "disagree": 0, "too_close_to_tell": 1}, "mean_difference": 16.1, "mean_absolute_difference_as_percent_of_the_mean_size": 3.5, "mean_absolute_difference_in_changes_between_members_as_percent_of_their_mean_size": 14.3}, "LC-ωPBE-D3(BJ) against ωB97M-V": {"on_each_member's_sign": {"agree": 4, "disagree": 0}, "on_each_pair's_order": {"agree": 4, "disagree": 0, "too_close_to_tell": 2}, "mean_difference": 2.08, "mean_absolute_difference_as_percent_of_the_mean_size": 0.4, "mean_absolute_difference_in_changes_between_members_as_percent_of_their_mean_size": 12.4}, "CCSD(T) against ωB97M-V": {"on_each_member's_sign": {"agree": 4, "disagree": 0}, "on_each_pair's_order": {"agree": 5, "disagree": 0, "too_close_to_tell": 1}, "mean_difference": -6.12, "mean_absolute_difference_as_percent_of_the_mean_size": 1.3, "mean_absolute_difference_in_changes_between_members_as_percent_of_their_mean_size": 10.8}, "ωB97M-V in C-PCM against ωB97M-V": {"on_each_member's_sign": {"agree": 4, "disagree": 0}, "on_each_pair's_order": {"agree": 4, "disagree": 0, "too_close_to_tell": 2}, "mean_difference": 1.55, "mean_absolute_difference_as_percent_of_the_mean_size": 0.5, "mean_absolute_difference_in_changes_between_members_as_percent_of_their_mean_size": 21.4}}}]}